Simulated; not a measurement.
{"formula": "Tm2Ni3B6", "space_group": "Cmmm", "property": "magnetic moments under pressure", "method": {"name": "r²SCAN, from cells of slightly less and more volume with the shape and atoms relaxed, at 0 K", "program": "our DFT code", "known_error": "In our tests of r²SCAN on three strongly magnetic metals, the net moment's fall with pressure was within 12% of the measured one in two of them, but three times too small in YFe₂, and in 29 crystals whose d ln m/d ln V was 1 or more, another meta-GGA found no magnetic order in half, and typically differed by a factor of two in the rest; none of those tests used our PAW files with 4f in the core."}, "notes": ["The remaining notes are on the crystal's structure and ground state.", "Tm is calculated as trivalent, with its 4f electrons held in the core, so their moment and levels are left out. Its PAW file is pslibrary's, regenerated with an added f projector that was set by agreement with VASP."], "caution": "The crystal's structure or ground state is in some doubt; see the notes after the results.", "structure": {"cell": {"a": 7.63, "b": 8.569, "c": 3.422}, "sites": [["Tm", "4i", 0, 0.2245, 0], ["Ni", "2c", 0.5, 0, 0.5], ["Ni", "4g", 0.2734, 0, 0], ["B", "4h", 0.1126, 0, 0.5], ["B", "8q", 0.2337, 0.3502, 0.5]], "relaxed_in": "r²SCAN", "starting_structure": "a calculated one from the Materials Project"}, "values": {"log_moment_slope_with_log_volume": 6.82, "hydrostatic_bulk_modulus_GPa": 202}, "ground_state": {"method": "r²SCAN", "program": "our DFT code", "energy_above_hull_meV_per_atom": 0, "magnetic_order_without_4f_moments": "ferromagnetic"}, "notes_on_the_results": {"notes": ["With 2% less and more volume (steps of 0.02 in ln V), and the shape and atoms relaxed, in the same magnetic order, the pressure changes by +4.21 and −3.89 GPa, which is a bulk modulus of 202 GPa. Each 1% of volume changes a by 0.34%, b by 0.29% and c by 0.37%.", "The integral of the spin density's size, which is 0.06 μB per atom, changes by −16.02% when squeezed and by +11.25% when stretched, so d ln m/d ln V is 6.82. The net moment changes by −0.076 and +0.051 μB per formula unit.", "The remaining notes are on the crystal's structure and ground state.", "DFT often gives a metal weak moments, outside its 4f shells, that the real one lacks, so this one's may not be real."]}, "run_times": {"this_property": ["Our DFT code, r²SCAN relaxation in a fixed cell, 6 runs (11 atoms, 784 k-points, spin-polarised): from 30 s (1 step) to 42 s (4 steps) on 16 vCPUs (AMD EPYC), summing to 3.5 min."]}}